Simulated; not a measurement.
{"formula": "MnSn(BO3)2", "space_group": "R-3", "property": "refractive index and optical absorption", "method": {"name": "r²SCAN+U by independent particles, moved to HSE06's gap, without excitons, local fields, phonons or spin–orbit coupling", "program": "dft", "known_error": "We have no test on magnets, and in our tests on 54 other crystals with direct gaps over 1.2 eV, it missed the refractive index measured below the gap by 3% on average."}, "notes": ["In a magnet one shift for all transitions is crude, and those within an ion's own shell, which colour many such crystals, are missing.", "The onsets share the error of HSE06's gap. We have no test on such salts of divalent manganese, and in our tests on ten ionic halides without moments, to which it gave 4 to 6 eV, HSE06 was 1.1 to 2.6 eV narrower than the measured band gap.", "The remaining notes are on the crystal's structure and ground state.", "In our tests on oxides of divalent Mn or Ni, the gap in r²SCAN with a U was mostly too narrow, by up to 1.8 eV.", "r²SCAN+U can choose the wrong magnetic order, or give one to a crystal that really has none."], "caution": "Some of these results are doubtful; see the notes after them.", "structure": {"cell": {"a": 4.783, "c": 15.339}, "sites": [["Mn", "3a", 0, 0, 0], ["Sn", "3b", 0, 0, 0.5], ["B", "6c", 0, 0, 0.2449], ["O", "18f", 0.0132, 0.2942, 0.2459]], "relaxed_in": "r²SCAN+U (U = 1.7 eV on Mn)", "starting_structure": "a measured one from the Crystallography Open Database"}, "values": {"refractive_index_at_long_wavelengths": 1.8, "electronic_permittivity": 3.22, "refractive_index_at_589_nm": 1.82, "refractive_index_at_589_nm_by_polarisation": {"across c": 1.85, "along c": 1.76}, "birefringence_at_long_wavelengths": 0.079, "birefringence_at_589_nm": 0.084, "abbe_number": 50, "onset_of_direct_absorption_at_1_per_μm_eV": 4.68, "onset_above_band_gap_eV": 0.54, "onset_of_direct_absorption_at_10_per_μm_eV": 5.59, "direct_absorption_at_589_nm_per_μm": 0, "efficiency_of_an_ideal_solar_cell_0.5_μm_thick_by_direct_absorption_percent": 0.0}, "measured": ["Measured: refractive index 1.854 (tusionite, at 589 nm).", "Measured: refractive index 1.854 (tusionite, dolomite type, at 589 nm, in the basal plane).", "Measured: refractive index 1.757 (tusionite, dolomite type, at 589 nm, along c)."], "ground_state": {"method": "r²SCAN+U", "program": "dft", "energy_above_hull_meV_per_atom": 0, "magnetic_order": "antiferromagnetic"}, "notes_on_the_results": {"notes": ["Every transition is moved up by 1.02 eV, which makes the least direct gap 4.14 eV, as in HSE06. That is also its band gap.", "The transition across r²SCAN+U's least direct gap is forbidden or nearly so: its Kane energy 2|p|²/m is under 0.01 eV. The first transition at that point whose mean Kane energy is 1 eV or more lies 1.58 eV higher.", "Direct absorption that is under 1 per μm, but can still matter in a thick piece, begins at the least direct gap of 4.14 eV.", "Some polarisation reaches 1 per μm at 4.62 eV, and at 4.86 eV all of them do, a spread of 0.23 eV. By axis, it is first reached at 4.63 eV across c and 4.85 eV along c.", "Up to 11 eV, the mean ε₂, smoothed, has peaks of 1.1 at 5.8 eV and 3.7 at 10.4 eV.", "The order of its spins splits polarisations that the given structure makes alike, so the spread of the onsets is unsure, and the birefringence may owe something to that order."]}, "run_times": {"this_property": ["HSE06 single point with band energies (20 atoms, 36 k-points, bands at 3 k-points, spin-polarised): 1.9 min on 16 vCPUs (AMD EPYC).", "r²SCAN+U single point with independent-particle optics, 2 runs (20 atoms, 216 k-points, spin-polarised): 28 s (1 k-point for the optics, 39 empty bands) and 27 min (60 empty bands) on 16 vCPUs (AMD EPYC).", "Together these used 7.8 vCPU-hours."]}}